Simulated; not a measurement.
{"material": "amorphous SiO₂/largely crystalline HfO₂ with an oxide layer of 50% In and 50% Zr", "family": "dipole layers between amorphous silica and largely crystalline hafnia", "design": {"dopant": "Zr", "codopant": "In", "share": 50}, "added_cations_1e14_per_cm2": {"In": 3.63, "Zr": 3.63}, "method": "Learned potentials made this structure. NEP89 quenched the two films, and PET-MAD relaxed them, and then, with every mass set to 25 u, melted the middle of the stack at 5000 K, held it at 3200 K for 4.5 ps, cooled it to 1400 K in 9 ps and then to 100 K, and relaxed it. r²SCAN at 500 eV (PAW, Γ point, dipole correction) then relaxed it for up to 12 steps, towards 0.12 eV/Å. Atoms tagged 0 stayed where the potentials put them, and those tagged 2 moved as one body. The undoped stacks' and crystalline oxides' values were calculated beforehand in the DFT code, with the same PAW files. A threshold shift is the vacuum step of a blank, which is the same stack with a layer of HfO₂, less this stack's.", "check_against_measurements": "This method missed its check: for six elements, differences between mean shifts were 0.32 V off, where 0.25 was allowed and predicting no change gives 0.44. That supports a large change's direction, and not its size. The other quantities are unchecked. No measured shift was compared for In. No measured shift was compared for Zr.", "limits": "There is no silicon channel, gate metal or fixed charge, and the layer was put at the interface by hand. The potentials have no explicit long-range electrostatics. PET-MAD's energies favour large dipoles more than r²SCAN's do, so it probably exaggerates differences between layers. The slab's free faces can set its gap. The melt's height is fixed by an assumed volume for each oxide, which the added thickness mostly repeats.", "note": "This is one small glass. Its step scatters from glass to glass by 0.6 to 1.2 V, depending on the layer, so only the mean of many is a prediction. A state's shares are as the DFT code divides it among the atoms, and another division would give other shares.", "zero_of_the_shifts": "The blank only adds HfO₂ to HfO₂, which should shift nothing, yet its vacuum step lies 0.26 ± 0.05 V from that of the stack with no layer, for an unknown cause. So the zero of these shifts is unsure by about that much, and those from the blank were mostly more negative than the measured ones. This layer's mean shift is negative from the blank and positive from the stack with no layer, so the calculation doesn't show which way it moves a threshold.", "threshold_shift_of_all_cells_V": {"mean": -0.121, "standard_error": 0.066, "cells": 128, "mean_from_the_stack_with_no_layer": 0.144}, "r2SCAN": {"vacuum_step_hafnia_less_silica_eV": -0.509, "slab_gap_eV": 3.434, "highest_filled_state_shares": {"O": 0.96, "Si": 0.0, "Hf": 0.04, "In": 0.0, "Zr": 0.0}, "lowest_empty_state_shares": {"O": 0.53, "Si": 0.04, "Hf": 0.05, "In": 0.32, "Zr": 0.05}, "threshold_shift_V": -0.757, "largest_force_left_eV_per_angstrom": 0.055, "dopants": {"In": {"effective_coordination_number": 4.79, "oxygen_bond_angstrom": 2.14, "share_of_its_oxygens_on_Si": 0.33, "share_of_its_oxygens_on_Hf": 0.56}, "Zr": {"effective_coordination_number": 5.83, "oxygen_bond_angstrom": 2.1, "share_of_its_oxygens_on_Si": 0.37, "share_of_its_oxygens_on_Hf": 0.47}}, "Si_O_Si_bridges": 43, "oxygens_on_one_Si": 10, "O_O_bonds": 0}, "structure_from_the_learned_potentials": {"cell_angstrom": [10.5, 10.5, 29.0], "elements": "O O Si O O O O O O Si Si O Si Si Si O O O Si O O O Si O O O Si Si O O Si O O O Si O Si O O Si O O O O O Si O Si O Si Si O O Si Si Si O O O O O Si O O O O Si Si O O O O Hf O O Hf Hf O O Hf O O O Hf O O O O O O O O O Hf O O O Hf Hf O O Hf O Hf O O Hf O Hf O Hf O O O Hf O Hf Hf O O O O O Hf Hf O Hf Hf Hf Hf O O O O O O Hf O O O O Hf O O In Zr O O O O O O In Zr Zr O O O In In O O Zr O O O", "tags": "0111101110000010111110111110000101101110001000100110001101101110110101012112212111112221121122221122211112222121211112222211211211111122112222221111111111111111111111", "positions_angstrom": [[4.499, 5.243, 8.125], [1.937, 2.488, 9.738], [5.741, 1.798, 13.925], [7.664, 7.137, 13.703], [2.158, 7.501, 11.167], [5.368, 9.921, 7.955], [7.792, 4.68, 14.655], [8.69, 0.657, 10.399], [10.456, 6.703, 9.969], [0.792, 3.009, 8.775], [7.914, 2.068, 6.501], [8.447, 5.785, 8.634], [2.76, 0.124, 5.761], [0.438, 2.083, 5.99], [8.864, 6.882, 9.726], [2.792, 8.955, 5.347], [1.1, 5.239, 11.841], [8.639, 8.505, 9.436], [0.733, 6.755, 11.385], [8.084, 6.577, 11.124], [0.136, 9.479, 10.879], [0.823, 3.657, 5.606], [3.695, 8.022, 10.839], [6.269, 1.439, 9.89], [8.315, 9.043, 11.991], [8.703, 2.897, 12.112], [2.59, 1.934, 11.079], [3.788, 9.513, 8.148], [1.086, 4.467, 8.056], [6.609, 2.054, 5.496], [2.963, 7.455, 6.178], [4.672, 6.83, 10.216], [4.731, 3.863, 5.871], [5.88, 2.546, 12.47], [4.619, 5.253, 9.778], [4.02, 1.155, 5.342], [2.565, 4.622, 12.1], [0.276, 7.642, 17.497], [4.257, 8.478, 12.272], [8.201, 5.135, 7.177], [9.337, 1.757, 5.748], [6.716, 5.608, 6.608], [1.154, 9.788, 13.408], [8.079, 3.522, 7.205], [2.84, 0.066, 7.38], [6.01, 0.874, 8.37], [5.739, 4.112, 10.232], [5.057, 2.26, 6.028], [9.622, 5.495, 6.407], [9.433, 2.019, 10.977], [5.596, 2.584, 10.849], [3.342, 8.028, 7.655], [1.396, 0.926, 5.3], [5.08, 5.308, 6.596], [0.891, 10.423, 11.968], [8.535, 7.476, 12.418], [7.493, 1.018, 7.691], [2.402, 0.384, 11.504], [3.04, 4.901, 13.618], [1.676, 6.366, 6.195], [3.362, 4.766, 10.714], [7.428, 6.206, 15.034], [9.941, 2.933, 9.712], [4.261, 6.503, 5.797], [3.632, 9.263, 9.758], [7.333, 1.466, 14.31], [0.707, 5.04, 6.544], [9.014, 9.589, 10.617], [0.707, 1.94, 7.572], [2.271, 2.973, 12.336], [5.08, 1.998, 7.641], [4.111, 2.053, 10.746], [9.131, 4.707, 22.161], [5.638, 10.18, 19.952], [9.121, 10.065, 16.159], [3.88, 2.12, 23.266], [7.38, 2.121, 23.268], [3.792, 10.171, 18.052], [5.629, 6.069, 23.641], [5.621, 8.951, 18.265], [2.126, 10.262, 20.121], [7.568, 9.976, 18.164], [0.9, 10.238, 17.789], [2.248, 8.603, 17.402], [0.376, 8.843, 21.885], [9.132, 3.265, 23.69], [3.879, 8.842, 21.882], [7.357, 4.672, 18.121], [4.631, 0.592, 13.947], [3.884, 6.121, 21.682], [5.245, 2.477, 15.344], [2.108, 7.458, 19.285], [7.374, 8.841, 21.883], [9.124, 9.955, 22.168], [7.378, 6.123, 21.682], [9.125, 0.821, 23.64], [2.098, 4.96, 19.88], [0.312, 6.374, 19.468], [5.627, 9.959, 22.171], [7.384, 3.592, 21.874], [2.129, 3.262, 23.684], [0.485, 0.888, 19.519], [7.006, 2.039, 17.924], [5.624, 3.536, 18.509], [9.159, 4.985, 19.979], [0.38, 6.123, 21.681], [5.632, 4.709, 22.159], [5.628, 0.824, 23.647], [0.376, 7.366, 23.271], [9.236, 10.29, 20.081], [3.878, 7.367, 23.271], [2.99, 9.614, 15.697], [9.124, 8.511, 23.695], [5.631, 4.945, 20.031], [9.136, 3.546, 18.115], [5.576, 7.486, 19.809], [7.338, 6.254, 19.504], [0.378, 2.119, 23.265], [2.127, 6.067, 23.637], [3.882, 3.591, 21.872], [2.128, 0.82, 23.638], [0.376, 0.872, 21.681], [7.054, 7.518, 17.83], [7.474, 0.905, 19.641], [7.374, 7.366, 23.272], [0.052, 4.517, 14.666], [2.148, 3.671, 18.236], [2.127, 9.954, 22.166], [8.845, 8.386, 17.469], [3.879, 6.401, 19.511], [3.934, 2.331, 17.873], [0.518, 2.395, 17.833], [5.555, 2.22, 19.962], [2.199, 7.075, 15.919], [3.886, 0.872, 21.683], [2.128, 8.51, 23.693], [3.795, 1.014, 19.624], [0.245, 4.967, 17.907], [7.375, 0.872, 21.684], [0.38, 3.592, 21.87], [5.625, 8.514, 23.7], [2.132, 4.706, 22.159], [9.128, 6.069, 23.639], [5.63, 3.267, 23.686], [3.945, 5.92, 15.994], [4.064, 0.868, 16.188], [8.864, 2.537, 16.294], [2.304, 1.709, 15.596], [2.366, 4.338, 16.226], [9.114, 2.208, 19.542], [2.152, 2.247, 19.727], [4.056, 4.938, 18.038], [0.356, 0.895, 16.108], [8.894, 3.123, 14.149], [7.523, 0.828, 16.321], [4.114, 7.6, 17.686], [10.171, 7.239, 12.554], [0.193, 1.375, 11.785], [3.215, 9.55, 13.611], [0.353, 6.086, 15.963], [5.812, 10.224, 16.402], [5.894, 6.309, 15.526], [1.754, 3.364, 14.555], [8.703, 6.797, 16.014], [0.112, 2.021, 14.368], [9.075, 7.468, 19.366]]}, "structure_after_r2SCAN": {"cell_angstrom": [10.5, 10.5, 29.0], "elements": "O O Si O O O O O O Si Si O Si Si Si O O O Si O O O Si O O O Si Si O O Si O O O Si O Si O O Si O O O O O Si O Si O Si Si O O Si Si Si O O O O O Si O O O O Si Si O O O O Hf O O Hf Hf O O Hf O O O Hf O O O O O O O O O Hf O O O Hf Hf O O Hf O Hf O O Hf O Hf O Hf O O O Hf O Hf Hf O O O O O Hf Hf O Hf Hf Hf Hf O O O O O O Hf O O O O Hf O O In Zr O O O O O O In Zr Zr O O O In In O O Zr O O O", "tags": "0111101110000010111110111110000101101110001000100110001101101110110101012112212111112221121122221122211112222121211112222211211211111122112222221111111111111111111111", "positions_angstrom": [[4.499, 5.243, 8.125], [1.952, 2.473, 9.708], [5.898, 1.821, 13.74], [7.741, 7.317, 13.612], [2.246, 7.496, 11.126], [5.368, 9.921, 7.955], [7.918, 4.761, 14.306], [8.812, 0.663, 10.218], [10.543, 6.682, 9.913], [0.792, 3.009, 8.775], [7.914, 2.068, 6.501], [8.447, 5.785, 8.634], [2.76, 0.124, 5.761], [0.438, 2.083, 5.99], [8.951, 6.893, 9.67], [2.792, 8.955, 5.347], [1.192, 5.247, 11.801], [8.79, 8.509, 9.326], [0.818, 6.752, 11.329], [8.178, 6.649, 11.074], [0.281, 9.525, 10.786], [0.823, 3.657, 5.606], [3.776, 8.012, 10.769], [6.338, 1.434, 9.874], [8.464, 9.128, 11.869], [8.687, 2.877, 11.977], [2.688, 1.98, 11.02], [3.788, 9.513, 8.148], [1.086, 4.467, 8.056], [6.609, 2.054, 5.496], [2.963, 7.455, 6.178], [4.777, 6.864, 10.137], [4.731, 3.863, 5.871], [5.941, 2.673, 12.356], [4.705, 5.285, 9.736], [4.02, 1.155, 5.342], [2.685, 4.688, 12.04], [0.481, 7.678, 17.227], [4.392, 8.451, 12.175], [8.201, 5.135, 7.177], [9.337, 1.757, 5.748], [6.716, 5.608, 6.608], [1.184, 9.877, 13.37], [8.079, 3.522, 7.205], [2.84, 0.066, 7.38], [6.01, 0.874, 8.37], [5.84, 4.16, 10.14], [5.057, 2.26, 6.028], [9.622, 5.495, 6.407], [9.451, 2.032, 10.875], [5.678, 2.641, 10.759], [3.342, 8.028, 7.655], [1.396, 0.926, 5.3], [5.08, 5.308, 6.596], [0.946, 10.5, 11.898], [8.64, 7.575, 12.339], [7.493, 1.018, 7.691], [2.493, 0.446, 11.528], [3.221, 4.982, 13.516], [1.676, 6.366, 6.195], [3.439, 4.809, 10.639], [7.564, 6.236, 14.838], [9.937, 3.0, 9.657], [4.261, 6.503, 5.797], [3.632, 9.289, 9.749], [7.474, 1.422, 14.036], [0.707, 5.04, 6.544], [9.159, 9.616, 10.478], [0.707, 1.94, 7.572], [2.401, 3.032, 12.259], [5.08, 1.998, 7.641], [4.185, 2.115, 10.61], [9.341, 4.669, 21.804], [5.844, 10.146, 19.604], [9.334, 9.956, 15.786], [4.09, 2.082, 22.909], [7.59, 2.083, 22.911], [4.016, 10.139, 17.736], [5.839, 6.031, 23.284], [5.823, 8.905, 17.931], [2.316, 10.212, 19.738], [7.771, 9.927, 17.807], [1.133, 10.261, 17.395], [2.439, 8.564, 17.2], [0.586, 8.805, 21.528], [9.342, 3.226, 23.333], [4.089, 8.804, 21.524], [7.553, 4.599, 17.8], [4.798, 0.618, 13.706], [4.094, 6.083, 21.325], [5.435, 2.487, 15.163], [2.325, 7.421, 19.002], [7.584, 8.803, 21.526], [9.334, 9.917, 21.811], [7.588, 6.084, 21.325], [9.335, 0.783, 23.283], [2.308, 4.938, 19.574], [0.521, 6.37, 19.176], [5.837, 9.921, 21.814], [7.594, 3.554, 21.517], [2.339, 3.224, 23.327], [0.672, 0.875, 19.129], [7.008, 1.862, 17.582], [5.815, 3.488, 18.153], [9.381, 4.936, 19.626], [0.59, 6.085, 21.324], [5.842, 4.671, 21.802], [5.838, 0.786, 23.29], [0.586, 7.328, 22.914], [9.452, 10.25, 19.69], [4.088, 7.329, 22.914], [3.053, 9.628, 15.443], [9.334, 8.472, 23.338], [5.828, 4.92, 19.678], [9.404, 3.571, 17.817], [5.791, 7.458, 19.486], [7.528, 6.198, 19.163], [0.588, 2.081, 22.907], [2.337, 6.029, 23.28], [4.092, 3.553, 21.515], [2.338, 0.782, 23.28], [0.586, 0.834, 21.324], [7.255, 7.472, 17.514], [7.65, 0.867, 19.29], [7.584, 7.328, 22.915], [0.156, 4.486, 14.474], [2.329, 3.631, 17.977], [2.337, 9.916, 21.808], [9.042, 8.365, 17.211], [4.114, 6.353, 19.18], [4.08, 2.298, 17.562], [0.696, 2.452, 17.591], [5.729, 2.226, 19.653], [2.374, 7.06, 15.66], [4.096, 0.834, 21.326], [2.338, 8.472, 23.336], [3.991, 0.987, 19.3], [0.472, 5.018, 17.59], [7.585, 0.834, 21.327], [0.59, 3.554, 21.513], [5.835, 8.475, 23.342], [2.342, 4.668, 21.802], [9.338, 6.031, 23.282], [5.84, 3.228, 23.328], [4.071, 5.836, 15.645], [4.276, 0.858, 15.959], [8.857, 2.594, 16.048], [2.521, 1.604, 15.2], [2.531, 4.269, 15.977], [9.234, 2.176, 19.172], [2.356, 2.207, 19.445], [4.26, 4.908, 17.699], [0.763, 0.332, 15.38], [9.004, 3.154, 14.013], [7.74, 0.756, 16.011], [4.309, 7.58, 17.381], [10.274, 7.289, 12.486], [0.253, 1.432, 11.664], [3.384, 9.599, 13.428], [0.518, 6.113, 15.679], [5.99, 10.161, 16.038], [6.035, 6.269, 15.325], [1.832, 3.295, 14.399], [8.898, 6.75, 15.779], [0.205, 1.989, 14.229], [9.263, 7.416, 19.072]]}, "run_times": ["melt and quench of 2 cells with the learned potential PET-MAD, 64 runs (166 atoms): 2,356 to 4,833 s each on 4 vCPUs (AMD EPYC, Intel Xeon).", "r²SCAN relaxation, 128 runs (166 atoms): 92 to 1,070 s each on 16 vCPUs (AMD EPYC, Intel Xeon).", "HSE06 single point, 4 runs (166 atoms): 469 to 972 s each on 16 vCPUs (AMD EPYC, Intel Xeon)."]}